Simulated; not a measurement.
{"formula": "Tl2Sc2USe6", "space_group": "C2/m", "property": "effective masses", "method": {"name": "r²SCAN+rVV10 without spin–orbit coupling or phonons, as the bare bands' conductivity masses, averaged over each edge's carriers at 300 K", "program": "The DFT code and BoltzTraP2 26.3.1", "known_error": "We have no test on magnets or on f bands, whose masses depend strongly on the functional."}, "notes": ["A carrier's mass is the harmonic mean over directions.", "The distance to the next band is the least at one k-point, among the states within 0.1 eV of the edge.", "The masses are averaged over magnetic domains.", "A density-of-states mass is that of one band with both spins which would hold as many carriers.", "The moments are held in their order, which a real crystal may have lost at 300 K. Another order, even of nearly the same energy, can halve or double a heavy mass.", "In reality an actinide's 5f bands are much changed by spin–orbit coupling and by correlation, which are left out, so the figures for any edge that is made of them are only a rough guide.", "Coordinates of k are in the reciprocal axes of the conventional cell.", "The remaining notes are on the crystal's structure and ground state.", "A partly filled 5f shell has several states in r²SCAN, and a calculation can end in one that is up to 0.1 eV per atom above the lowest, with another gap and another ranking of the magnetic orders.", "The ground state's moments on uranium are the spins alone, without the orbital moments that spin–orbit coupling brings. The real moments on uranium, and their order, may be quite different, or they may vanish.", "r²SCAN puts the filled 5f levels of uranium too high and the empty ones too low, so the real gap may be much wider than r²SCAN's.", "r²SCAN+rVV10 can choose the wrong magnetic order, or give one to a crystal that really has none."], "caution": "Some of these results are doubtful; see the notes after them.", "structure": {"cell": {"a": 6.858, "b": 12.006, "c": 8.03, "beta": 106.51}, "sites": [["Tl", "4g", 0, 0.1631, 0], ["Sc", "4h", 0, 0.3319, 0.5], ["U", "2c", 0, 0, 0.5], ["Se", "4i", 0.2806, 0, 0.3016], ["Se", "8j", 0.2372, 0.1723, 0.6988]], "relaxed_in": "r²SCAN+rVV10", "starting_structure": "a calculated one from the Alexandria database"}, "values": {"electron_mass_mₑ": 2.9, "electron_masses_by_direction_mₑ": {"at 3° from a": 2.0, "along b": 2.2, "at 3° from the normal to the ab plane": 12}, "electron_density_of_states_mass_mₑ": 2.2, "effective_density_of_conduction_states_at_300_K_per_cm3": 8.1e+19, "conduction_bottom_at": "zone-boundary point k = (0, 1, 0.5)", "distance_to_the_next_conduction_band_of_its_spin_eV": 0.23, "distance_to_the_conduction_bottom_of_the_other_spin_eV": 0.67, "hole_mass_mₑ": 2.2, "hole_masses_by_direction_mₑ": {"along b": 1.4, "along a": 1.7, "normal to the ab plane": 25}, "hole_density_of_states_mass_mₑ": 2.1, "effective_density_of_valence_states_at_300_K_per_cm3": 7.6e+19, "valence_top_at": "zone-boundary point k = (0, 0, 0.5)", "distance_to_the_next_valence_band_of_its_spin_eV": 0.06, "distance_to_the_valence_top_of_the_other_spin_eV": 0.35}, "ground_state": {"method": "r²SCAN+rVV10", "program": "dft", "energy_above_hull_meV_per_atom": 16, "magnetic_order": "ferromagnetic", "kind_of_order_is_decided_in_this_method": false}, "notes_on_the_results": {"notes": ["HSE06 puts the valence top in the other spin, so the holes' masses may differ from these.", "The gap of these bands, 0.63 eV, is well under HSE06's, 1.74, so their edges may be other states than the real ones, or have other shapes.", "The remaining notes are on the crystal's structure and ground state.", "The magnetic order is undecided, since the lowest states are too close to rank with confidence.", "The gap depends on the order: in r²SCAN+rVV10 and on the same k-points, another state, with opposed spins and no net moment, has a gap that is 0.15 eV wider.", "A distortion to a lower symmetry strains the crystal by up to 0.4%, which is averaged out in the structure that is given."]}, "run_times": {"this_property": ["r²SCAN+rVV10 single point with band energies, 5 runs (11 atoms, 140 k-points, spin-polarised): from 30 s (bands at 92 k-points) to 1.9 min (bands at 296 k-points) on 16 vCPUs, summing to 5.0 min.", "BoltzTraP2, band interpolation and Boltzmann transport (11 atoms, 6 bands, 621 irreducible k-points): 8 s on 4 vCPUs (Intel Xeon).", "Together these used 81 vCPU-minutes."]}}